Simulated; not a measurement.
{"series": "Core levels after a step on several surfaces: first HfCp(NMe₂)₃ binds at X–H and loses NMe₂ as HNMe₂; and in this step the grafted group loses NMe₂ as HNMe₂ to another X–H", "what_changes": "the surface", "about": "These values are gathered from the members' own records, and the series may have further members that aren't given here. A pair of members is compared in the methods that have both. The methods disagree on it if two put it in opposite orders, each by more than any stated margin, and it's otherwise too close to tell if one is within that margin. Signs are counted likewise. A percentage is null where the mean size is within the margin. Agreement between methods doesn't show that they're right.", "quantities": [{"quantity": "Hf 4f7/2 binding energy from the clean face's vacuum level, in eV", "methods_and_checks": ["Plane-wave PAW DFT in VASP 6.6.1, as the difference of total energies with and without a core hole, corrected on a surface for the hole's periodic images. Each functional takes the same structure, which r²SCAN+rVV10 in our DFT code relaxed, mostly from a learned potential's proposal. Each element's binding energies are tied to one measured line, so the functionals' agreement on their size shows little, and it's their changes between members that test them. The runs have a frozen core, and on our test molecules r²SCAN's 2p shifts of Al, Si, P and S were on average 6 to 7% larger than all-electron PySCF's, by up to 0.6 eV, and some metals' were off by as large a share or more. A small shift whose initial- and final-state parts nearly cancel can be off by a larger one. A member with unlike atoms of an element gives the sort that its note names. Unless the quantity names an element, that atom can be of another element from one member to the next, as the one that binds comes first. Outside metals each face has its own zero, its vacuum level, so a change of binding energy between faces includes that of their potentials, and spectra wouldn't show it as it stands. Members can differ in their site and coverage, and their own records have the known errors."], "members": [{"member": "amorphous HfO₂ with 6.7 OH per nm²", "note": "4f7/2 of Hf in C7H11HfN, bonded to N and 5 C, and to 3 O of the surface; its sort is unchecked against measurements", "r²SCAN": 20.58, "HSE06": 20.52, "PBEsol": 20.26}, {"member": "amorphous SiO₂ with 4.1 OH per nm²", "note": "4f7/2 of Hf in C7H11HfN, bonded to N and 5 C, and to 2 O of the surface; its sort is unchecked against measurements", "r²SCAN": 22.43, "HSE06": 22.4, "PBEsol": 22.12}, {"member": "hydroxylated hexagonal La₂O₃(0001), with 10.0 OH per nm²", "note": "4f7/2 of Hf in C7H11HfN, bonded to N and 5 C, and to 2 O of the surface; its own record has a doubt; its sort is unchecked against measurements. Its energy was slow to settle, as La₂O₃'s is without a hole too.", "r²SCAN": 19.24, "HSE06": 19.22, "PBEsol": 18.99}, {"member": "hydroxylated monoclinic HfO₂(-111), with 2.3 terminal OH and 2.3 bridging OH per nm²", "note": "4f7/2 of Hf in C7H11HfN, bonded to N and 5 C, and to 4 O of the surface; its sort is unchecked against measurements", "r²SCAN": 20.84, "HSE06": 20.77, "PBEsol": 20.54}, {"member": "hydroxylated monoclinic HfO₂(001), with 7.6 bridging OH per nm²", "note": "4f7/2 of Hf in C7H11HfN, bonded to N and 5 C, and to 3 O of the surface; its sort is unchecked against measurements", "r²SCAN": 21.37, "HSE06": 21.33, "PBEsol": 21.04}, {"member": "hydroxylated monoclinic ZrO₂(-111), with 4.5 bridging OH per nm²", "note": "4f7/2 of Hf in C7H11HfN, bonded to N and 5 C, and to 2 O of the surface; its sort is unchecked against measurements", "r²SCAN": 20.51, "HSE06": 20.45, "PBEsol": 20.24}, {"member": "hydroxylated monoclinic ZrO₂(001), with 7.5 bridging OH per nm²", "note": "4f7/2 of Hf in C7H11HfN, bonded to N and 5 C, and to 3 O of the surface; its sort is unchecked against measurements", "r²SCAN": 21.21, "HSE06": 21.18, "PBEsol": 20.89}], "agreement": {"margin": 0.1, "all methods": {"on_each_member's_sign": {"agree": 7, "disagree": 0}, "on_each_pair's_order": {"agree": 20, "disagree": 0, "too_close_to_tell": 1}}, "HSE06 against r²SCAN": {"on_each_member's_sign": {"agree": 7, "disagree": 0}, "on_each_pair's_order": {"agree": 20, "disagree": 0, "too_close_to_tell": 1}, "mean_difference": -0.0443, "mean_absolute_difference_as_percent_of_the_mean_size": 0.2, "mean_absolute_difference_in_changes_between_members_as_percent_of_their_mean_size": 2.0}, "PBEsol against r²SCAN": {"on_each_member's_sign": {"agree": 7, "disagree": 0}, "on_each_pair's_order": {"agree": 20, "disagree": 0, "too_close_to_tell": 1}, "mean_difference": -0.3, "mean_absolute_difference_as_percent_of_the_mean_size": 1.4, "mean_absolute_difference_in_changes_between_members_as_percent_of_their_mean_size": 3.0}}}, {"quantity": "N 1s binding energy from the clean face's vacuum level, in eV", "methods_and_checks": ["Plane-wave PAW DFT in VASP 6.6.1, as the difference of total energies with and without a core hole, corrected on a surface for the hole's periodic images. Each functional takes the same structure, which r²SCAN+rVV10 in our DFT code relaxed, mostly from a learned potential's proposal. Each element's binding energies are tied to one measured line, so the functionals' agreement on their size shows little, and it's their changes between members that test them. The runs have a frozen core, and on our test molecules r²SCAN's 2p shifts of Al, Si, P and S were on average 6 to 7% larger than all-electron PySCF's, by up to 0.6 eV, and some metals' were off by as large a share or more. A small shift whose initial- and final-state parts nearly cancel can be off by a larger one. A member with unlike atoms of an element gives the sort that its note names. Unless the quantity names an element, that atom can be of another element from one member to the next, as the one that binds comes first. Outside metals each face has its own zero, its vacuum level, so a change of binding energy between faces includes that of their potentials, and spectra wouldn't show it as it stands. Members can differ in their site and coverage, and their own records have the known errors."], "members": [{"member": "amorphous HfO₂ with 6.7 OH per nm²", "note": "1s of N in C7H11HfN, bonded to 2 C and Hf, and to Hf of the surface; its sort is unchecked against measurements", "r²SCAN": 402.46, "HSE06": 402.58, "PBEsol": 402.61}, {"member": "amorphous SiO₂ with 4.1 OH per nm²", "note": "1s of N in C7H11HfN, bonded to 2 C and Hf; its sort is unchecked against measurements", "r²SCAN": 403.88, "HSE06": 403.94, "PBEsol": 404.04}, {"member": "hydroxylated hexagonal La₂O₃(0001), with 10.0 OH per nm²", "note": "1s of N in C7H11HfN, bonded to 2 C and Hf; its own record has a doubt; its sort is unchecked against measurements. Its energy was slow to settle, as La₂O₃'s is without a hole too.", "r²SCAN": 401.95, "HSE06": 402.01, "PBEsol": 402.09}, {"member": "hydroxylated monoclinic HfO₂(-111), with 2.3 terminal OH and 2.3 bridging OH per nm²", "note": "1s of N in C7H11HfN, bonded to 2 C and Hf, and to Hf of the surface; its sort is unchecked against measurements", "r²SCAN": 403.08, "HSE06": 403.16, "PBEsol": 403.24}, {"member": "hydroxylated monoclinic HfO₂(001), with 7.6 bridging OH per nm²", "note": "1s of N in C7H11HfN, bonded to 2 C and Hf, and to Hf of the surface; its sort is unchecked against measurements", "r²SCAN": 402.96, "HSE06": 403.09, "PBEsol": 403.11}, {"member": "hydroxylated monoclinic ZrO₂(-111), with 4.5 bridging OH per nm²", "note": "1s of N in C7H11HfN, bonded to 2 C and Hf, and to Zr of the surface; its sort is unchecked against measurements", "r²SCAN": 402.85, "HSE06": 402.92, "PBEsol": 403.04}, {"member": "hydroxylated monoclinic ZrO₂(001), with 7.5 bridging OH per nm²", "note": "1s of N in C7H11HfN, bonded to 2 C and Hf, and to Zr of the surface; its sort is unchecked against measurements", "r²SCAN": 402.84, "HSE06": 402.95, "PBEsol": 402.98}], "agreement": {"margin": 0.1, "all methods": {"on_each_member's_sign": {"agree": 7, "disagree": 0}, "on_each_pair's_order": {"agree": 18, "disagree": 0, "too_close_to_tell": 3}}, "HSE06 against r²SCAN": {"on_each_member's_sign": {"agree": 7, "disagree": 0}, "on_each_pair's_order": {"agree": 19, "disagree": 0, "too_close_to_tell": 2}, "mean_difference": 0.09, "mean_absolute_difference_as_percent_of_the_mean_size": 0.0, "mean_absolute_difference_in_changes_between_members_as_percent_of_their_mean_size": 5.2}, "PBEsol against r²SCAN": {"on_each_member's_sign": {"agree": 7, "disagree": 0}, "on_each_pair's_order": {"agree": 19, "disagree": 0, "too_close_to_tell": 2}, "mean_difference": 0.156, "mean_absolute_difference_as_percent_of_the_mean_size": 0.0, "mean_absolute_difference_in_changes_between_members_as_percent_of_their_mean_size": 2.8}}}, {"quantity": "C 1s binding energy from the clean face's vacuum level, in eV", "methods_and_checks": ["Plane-wave PAW DFT in VASP 6.6.1, as the difference of total energies with and without a core hole, corrected on a surface for the hole's periodic images. Each functional takes the same structure, which r²SCAN+rVV10 in our DFT code relaxed, mostly from a learned potential's proposal. Each element's binding energies are tied to one measured line, so the functionals' agreement on their size shows little, and it's their changes between members that test them. The runs have a frozen core, and on our test molecules r²SCAN's 2p shifts of Al, Si, P and S were on average 6 to 7% larger than all-electron PySCF's, by up to 0.6 eV, and some metals' were off by as large a share or more. A small shift whose initial- and final-state parts nearly cancel can be off by a larger one. A member with unlike atoms of an element gives the sort that its note names. Unless the quantity names an element, that atom can be of another element from one member to the next, as the one that binds comes first. Outside metals each face has its own zero, its vacuum level, so a change of binding energy between faces includes that of their potentials, and spectra wouldn't show it as it stands. Members can differ in their site and coverage, and their own records have the known errors."], "members": [{"member": "amorphous HfO₂ with 6.7 OH per nm²", "note": "1s of C in C7H11HfN, bonded to 3 H and N; its sort is unchecked against measurements", "r²SCAN": 289.77, "HSE06": 289.82, "PBEsol": 289.71}, {"member": "amorphous SiO₂ with 4.1 OH per nm²", "note": "1s of C in C7H11HfN, bonded to 3 H and N; its sort is unchecked against measurements", "r²SCAN": 291.25, "HSE06": 291.29, "PBEsol": 291.19}, {"member": "hydroxylated hexagonal La₂O₃(0001), with 10.0 OH per nm²", "note": "1s of C in C7H11HfN, bonded to H, 2 C and Hf; its own record has a doubt; its sort is unchecked against measurements. Its energy was slow to settle, as La₂O₃'s is without a hole too.", "r²SCAN": 288.78, "HSE06": 288.89, "PBEsol": 288.79}, {"member": "hydroxylated monoclinic HfO₂(-111), with 2.3 terminal OH and 2.3 bridging OH per nm²", "note": "1s of C in C7H11HfN, bonded to 3 H and N; its sort is unchecked against measurements", "r²SCAN": 290.37, "HSE06": 290.41, "PBEsol": 290.32}, {"member": "hydroxylated monoclinic HfO₂(001), with 7.6 bridging OH per nm²", "note": "1s of C in C7H11HfN, bonded to 3 H and N; its sort is unchecked against measurements", "r²SCAN": 290.25, "HSE06": 290.32, "PBEsol": 290.18}, {"member": "hydroxylated monoclinic ZrO₂(-111), with 4.5 bridging OH per nm²", "note": "1s of C in C7H11HfN, bonded to 3 H and N; its sort is unchecked against measurements", "r²SCAN": 290.21, "HSE06": 290.25, "PBEsol": 290.18}, {"member": "hydroxylated monoclinic ZrO₂(001), with 7.5 bridging OH per nm²", "note": "1s of C in C7H11HfN, bonded to 3 H and N; its sort is unchecked against measurements", "r²SCAN": 290.32, "HSE06": 290.38, "PBEsol": 290.25}], "agreement": {"margin": 0.1, "all methods": {"on_each_member's_sign": {"agree": 7, "disagree": 0}, "on_each_pair's_order": {"agree": 16, "disagree": 0, "too_close_to_tell": 5}}, "HSE06 against r²SCAN": {"on_each_member's_sign": {"agree": 7, "disagree": 0}, "on_each_pair's_order": {"agree": 17, "disagree": 0, "too_close_to_tell": 4}, "mean_difference": 0.0586, "mean_absolute_difference_as_percent_of_the_mean_size": 0.0, "mean_absolute_difference_in_changes_between_members_as_percent_of_their_mean_size": 3.3}, "PBEsol against r²SCAN": {"on_each_member's_sign": {"agree": 7, "disagree": 0}, "on_each_pair's_order": {"agree": 17, "disagree": 0, "too_close_to_tell": 4}, "mean_difference": -0.0471, "mean_absolute_difference_as_percent_of_the_mean_size": 0.0, "mean_absolute_difference_in_changes_between_members_as_percent_of_their_mean_size": 3.8}}}, {"quantity": "shift from the substrate's own line, of a surface atom that the species has changed, in eV", "methods_and_checks": ["Plane-wave PAW DFT in VASP 6.6.1, as the difference of total energies with and without a core hole, corrected on a surface for the hole's periodic images. Each functional takes the same structure, which r²SCAN+rVV10 in our DFT code relaxed, mostly from a learned potential's proposal. Each element's binding energies are tied to one measured line, so the functionals' agreement on their size shows little, and it's their changes between members that test them. The runs have a frozen core, and on our test molecules r²SCAN's 2p shifts of Al, Si, P and S were on average 6 to 7% larger than all-electron PySCF's, by up to 0.6 eV, and some metals' were off by as large a share or more. A small shift whose initial- and final-state parts nearly cancel can be off by a larger one. A member with unlike atoms of an element gives the sort that its note names. Unless the quantity names an element, that atom can be of another element from one member to the next, as the one that binds comes first. Outside metals each face has its own zero, its vacuum level, so a change of binding energy between faces includes that of their potentials, and spectra wouldn't show it as it stands. Members can differ in their site and coverage, and their own records have the known errors."], "members": [{"member": "amorphous HfO₂ with 6.7 OH per nm²", "note": "1s of surface O bonded to Hf, and to Hf of the species; its sort is unchecked against measurements", "r²SCAN": -0.38, "HSE06": -0.4, "PBEsol": -0.36}, {"member": "amorphous SiO₂ with 4.1 OH per nm²", "note": "1s of surface O bonded to Si, and to Hf of the species; its sort is unchecked against measurements", "r²SCAN": -1.02, "HSE06": -0.99, "PBEsol": -0.91}, {"member": "hydroxylated hexagonal La₂O₃(0001), with 10.0 OH per nm²", "note": "1s of surface O bonded to 2 La, and to Hf of the species; its own record has a doubt; its sort is unchecked against measurements. Its energy was slow to settle, as La₂O₃'s is without a hole too.", "r²SCAN": 1.02, "HSE06": 1.05, "PBEsol": 0.93}, {"member": "hydroxylated monoclinic HfO₂(-111), with 2.3 terminal OH and 2.3 bridging OH per nm²", "note": "1s of surface O bonded to Hf, and to Hf of the species; its sort is unchecked against measurements", "r²SCAN": -1.21, "HSE06": -1.26, "PBEsol": -1.17}, {"member": "hydroxylated monoclinic HfO₂(001), with 7.6 bridging OH per nm²", "note": "4f7/2 of surface Hf bonded to 6 O, and to N of the species; its sort is unchecked against measurements", "r²SCAN": -0.06, "HSE06": -0.04, "PBEsol": -0.05}, {"member": "hydroxylated monoclinic ZrO₂(-111), with 4.5 bridging OH per nm²", "note": "3d5/2 of surface Zr bonded to 7 O, and to N of the species; its sort is unchecked against measurements", "r²SCAN": 0.24, "HSE06": 0.26, "PBEsol": 0.22}, {"member": "hydroxylated monoclinic ZrO₂(001), with 7.5 bridging OH per nm²", "note": "3d5/2 of surface Zr bonded to 6 O, and to N of the species; its sort is unchecked against measurements", "r²SCAN": -0.09, "HSE06": -0.09, "PBEsol": -0.09}], "agreement": {"margin": 0.1, "all methods": {"on_each_member's_sign": {"agree": 5, "disagree": 0, "too_close_to_tell": 2}, "on_each_pair's_order": {"agree": 20, "disagree": 0, "too_close_to_tell": 1}}, "HSE06 against r²SCAN": {"on_each_member's_sign": {"agree": 5, "disagree": 0, "too_close_to_tell": 2}, "on_each_pair's_order": {"agree": 20, "disagree": 0, "too_close_to_tell": 1}, "mean_difference": 0.00429, "mean_absolute_difference_as_percent_of_the_mean_size": 4.2, "mean_absolute_difference_in_changes_between_members_as_percent_of_their_mean_size": 3.8}, "PBEsol against r²SCAN": {"on_each_member's_sign": {"agree": 5, "disagree": 0, "too_close_to_tell": 2}, "on_each_pair's_order": {"agree": 20, "disagree": 0, "too_close_to_tell": 1}, "mean_difference": 0.01, "mean_absolute_difference_as_percent_of_the_mean_size": 7.2, "mean_absolute_difference_in_changes_between_members_as_percent_of_their_mean_size": 7.8}}}]}